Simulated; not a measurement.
{"formula": "Na7O2I3", "space_group": "I4/mmm", "property": "band gap under pressure", "method": {"name": "r²SCAN, from cells of slightly less and more volume with the shape and atoms relaxed, at 0 K", "program": "dft", "known_error": "In our tests of r²SCAN on nine mostly stiff crystals without moments, the gap's dE/d ln V was on average 1.0 eV from the measured one and its dE/dP 7 meV per GPa, though a soft crystal's error per GPa can be many times that."}, "notes": ["The slopes leave out spin–orbit coupling, which can change them.", "The remaining notes are on the crystal's structure and ground state.", "The gap in r²SCAN is typically 20 to 30% too narrow, by our tests."], "structure": {"cell": {"a": 4.653, "c": 25.28}, "sites": [["Na", "2a", 0, 0, 0], ["Na", "4e", 0, 0, 0.1817], ["Na", "8g", 0, 0.5, 0.0929], ["O", "4e", 0, 0, 0.0921], ["I", "2b", 0, 0, 0.5], ["I", "4e", 0, 0, 0.3115]], "relaxed_in": "r²SCAN", "starting_structure": "a calculated one, made by putting other elements into a structure from the Materials Project or the Crystallography Open Database and relaxing it with the learned potential PET-OMat"}, "values": {"gap_slope_with_pressure_meV_per_GPa": 140, "gap_slope_with_log_volume_eV": -3.72, "least_direct_gap_slope_with_log_volume_eV": -3.72, "hydrostatic_bulk_modulus_GPa": 26.6}, "ground_state": {"method": "r²SCAN", "program": "dft", "energy_above_hull_meV_per_atom": 0, "band_gap_eV": 2.91, "band_gap_with_spin_orbit_eV": 2.88, "magnetic_order": "none"}, "notes_on_the_results": {"notes": ["With 2% less and more volume (steps of 0.02 in ln V), and the shape and atoms relaxed, the pressure changes by +0.56 and −0.50 GPa, which is a bulk modulus of 26.6 GPa. Each 1% of volume changes a by 0.30% and c by 0.40%.", "The r²SCAN gap changes by +76 meV when squeezed and by −73 meV when stretched, so dE/d ln V is −3.72 eV and dE/dP is 140.1 meV per GPa.", "The gap stays direct, so the least direct gap has nearly the same slope."]}, "run_times": {"this_property": ["r²SCAN relaxation in a fixed cell, 5 runs (12 atoms, 128 k-points): from 7 s (2 steps) to 15 s (3 steps) on 16 vCPUs (Intel Xeon), summing to 52 s.", "r²SCAN single point with band energies, 3 runs (12 atoms, 49 k-points): from 18 s (bands at 17 k-points) to 20 s (bands at 26 k-points) on 4 vCPUs (Intel Xeon), summing to 58 s.", "Together these used 18 vCPU-minutes."]}}